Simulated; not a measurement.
{"formula": "BaCuN", "space_group": "C2/c", "property": "electric field gradients and quadrupole couplings", "method": {"name": "r²SCAN", "program": "dft", "known_error": "In our tests on 74 crystals, 83 quadrupole couplings of various elements lay typically 10% from the measured ones, and within 25% four times in five, though small ones can be far off."}, "notes": ["The gradients are for atoms at rest. Vzz is the tensor's principal value of largest size. A coupling is the size of eQVzz/h, for the isotope's tabulated quadrupole moment Q (Stone, IAEA, INDC(NDS)-0833, 2021). A site's number counts its element's sites in the structure's order."], "caution": "Some of these results are doubtful; see the notes after them.", "values": {"sites": {"Ba1": {"Vzz_1e21_V_per_m2": -13.9, "asymmetry": 0.88, "isotope": "137Ba", "quadrupole_coupling_size_MHz": 79.2, "highest_NQR_line_MHz": 44.4}, "Ba2": {"Vzz_1e21_V_per_m2": -8.72, "asymmetry": 0.42, "isotope": "137Ba", "quadrupole_coupling_size_MHz": 49.7, "highest_NQR_line_MHz": 25.6}, "Cu1": {"Vzz_1e21_V_per_m2": -12.4, "asymmetry": 0.16, "Vzz_axis": "towards a neighbouring N", "isotope": "63Cu", "quadrupole_coupling_size_MHz": 66.0, "highest_NQR_line_MHz": 33.1}, "Cu2": {"Vzz_1e21_V_per_m2": -11.0, "asymmetry": 0.02, "Vzz_axis": "towards a neighbouring N", "isotope": "63Cu", "quadrupole_coupling_size_MHz": 58.7, "highest_NQR_line_MHz": 29.3}, "N1": {"Vzz_1e21_V_per_m2": 2.55, "asymmetry": 0.66, "isotope": "14N", "quadrupole_coupling_size_MHz": 1.26, "highest_NQR_line_MHz": 1.16}, "N2": {"Vzz_1e21_V_per_m2": -1.85, "asymmetry": 0.68, "isotope": "14N", "quadrupole_coupling_size_MHz": 0.913, "highest_NQR_line_MHz": 0.841}}}, "structure": {"cell": {"a": 14.402, "b": 5.574, "c": 9.494, "beta": 102.79}, "sites": [["Ba", "4e", 0, 0.2827, 0.25], ["Ba", "8f", 0.1684, 0.2383, 0.6292], ["Cu", "4c", 0.25, 0.25, 0], ["Cu", "8f", 0.0743, 0.2315, 0.9413], ["N", "4a", 0, 0, 0], ["N", "8f", 0.1587, 0.457, 0.8942]], "relaxed_in": "r²SCAN", "starting_structure": "a measured one from the Crystallography Open Database"}, "ground_state": {"method": "r²SCAN", "program": "dft", "energy_above_hull_meV_per_atom": 0, "magnetic_order": "none"}, "notes_on_the_results": {"notes": ["By Löwdin's projections, Cu1's d orbitals hold 9.59 electrons, and dxy + dx²−y² − (dxz + dyz)/2 − dz² is +0.26, with z along the axis of Vzz; Cu2's d orbitals hold 9.58 electrons, and dxy + dx²−y² − (dxz + dyz)/2 − dz² is +0.28, with z along the axis of Vzz. These counts move charge from anions to cations, so they compare only between sites with like neighbours, and to about 0.03 electron. A positive imbalance makes Vzz more positive, but uneven p orbitals, which aren't counted, often outweigh it.", "At Ba1, Ba2, N1 and N2, a coarser mesh of k-points may change the gradient by up to a quarter, or by 0.04 × 10²¹ V/m² where it is small.", "Where the asymmetry is near 1, Vzz's sign and axis say little.", "The remaining notes are on the crystal's structure and ground state.", "The ground state's bands, in r²SCAN, touch or overlap only slightly, and that functional can close a real gap."]}, "run_times": {"this_property": ["r²SCAN single point with electric field gradients, 2 runs (18 atoms): 24 s (288 k-points) and 48 s (576 k-points) on 16 vCPUs (AMD EPYC).", "r²SCAN single point (18 atoms, 288 k-points): 27 s on 16 vCPUs (AMD EPYC).", "Together these used 26 vCPU-minutes."]}}